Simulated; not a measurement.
{"formula": "Au6Zn7", "space_group": "R-3m", "property": "plasma frequency and Fermi velocity", "method": {"name": "r²SCAN", "program": "The DFT code and BoltzTraP2 26.3.1", "known_error": "In our tests on 28 metals, its plasma frequencies missed the measured ones by 13% in the median and were mostly too high, most of all in the magnets Fe and FeSn, at 1.7 and 2.6 times the measured."}, "notes": ["BoltzTraP2 interpolated the bands from 2128 irreducible k-points. The sums over the Fermi surface are at 300 K, without spin–orbit coupling. The plasma frequency is Drude's, unscreened. All electrons are taken to have one mean free path λ, which isn't calculated. Correlations that make electrons heavier are left out."], "values": {"plasma_frequency_eV": 5.82, "rms_fermi_velocity_1e5_m_per_s": 9.43, "resistivity_times_mean_free_path_1e-16_ohm_m2": 14.7, "lowest_plasma_frequency_eV": 5.39, "highest_plasma_frequency_eV": 6.03, "resistivity_times_mean_free_path_along_best_axis_1e-16_ohm_m2": 14.0, "resistivity_times_mean_free_path_along_worst_axis_1e-16_ohm_m2": 16.4}, "structure": {"cell": {"a": 5.152, "c": 26.495}, "sites": [["Au", "6c", 0, 0, 0.1681], ["Au", "6c", 0, 0, 0.3381], ["Au", "6c", 0, 0, 0.4474], ["Zn", "3a", 0, 0, 0], ["Zn", "18h", 0.1672, 0.8328, 0.7466]], "relaxed_in": "r²SCAN", "starting_structure": "a calculated one from the Alexandria database"}, "ground_state": {"method": "r²SCAN", "program": "dft", "energy_above_hull_meV_per_atom": 85, "magnetic_order": "none"}, "notes_on_the_results": {"notes": ["The plasma frequency is 6.03 eV in the ab plane and 5.39 along c, with a root mean square of 5.82. On their own k-mesh, these sums have 0.23 states per eV and atom at the Fermi level.", "The resistivity times λ is 14.0 × 10⁻¹⁶ Ω m² in the ab plane and 16.4 along c, with a harmonic mean of 14.7."]}, "run_times": {"this_property": ["r²SCAN single point with band energies, 11 runs (13 atoms, 256 k-points): from 8 s (bands at 48 k-points) to 37 s (bands at 709 k-points) on 16 vCPUs, summing to 3.5 min.", "BoltzTraP2, band interpolation and Boltzmann transport, 5 runs (13 atoms, 7 bands): from 14 s (48 irreducible k-points) to 45 s (2,128 irreducible k-points) on 4 vCPUs (AMD EPYC), summing to 1.8 min.", "Together these used 62 vCPU-minutes."]}}